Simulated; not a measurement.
{"formula": "Ba3ZnNb2O9", "space_group": "P-3m1", "property": "point defect", "of": {"defect": "F on O's site", "site": ["O", "6i", 0.1722, 0.8278, 0.6757]}, "method": {"name": "r²SCAN supercell at one k-point, searched from several starting structures in PBEsol, relaxed in VASP, given its energies by single points in our DFT code, corrected for its size, and set against HSE06's band edges", "program": "VASP 6.6.1 for the supercells' structures, with our DFT code for their energies, our DFT code for the band edges and the permittivity, and pydefect 0.10.1 for the correction", "known_error": "Twenty donors' levels were 0.15 eV from measured ones on average, but the seven deeper than 0.1 eV were 0.4 off and the worst 1.4; formation energies were 0.5 eV off for Schottky and Frenkel pairs, nearly all in halides, and a like calculation of neutral oxygen vacancies was 0.8 eV off. All those tests but the oxygen vacancies' had VASP's energies for the supercells, and not our DFT code's. The cells weren't relaxed again in our DFT code, which would usually change the energies only slightly. A capture's relaxation and emission peak are more sensitive to that."}, "notes": ["Charges from +1 to −1 were calculated, in a supercell of 90 atoms whose images lie 10.0 Å apart. There, at one mean-value k-point, away from Γ, VASP relaxed eleven defect structures with PBEsol, and then, with r²SCAN, the best at each charge that the defect held. A relaxation stops, often at its first step in the second functional, once it is predicted to gain under 4 meV more in the first or 8 meV in the second, and that gain is counted. One that runs out of steps may have up to 50 meV left. The size correction (after Kumagai and Oba) uses a static permittivity of 36 to 60 by axis. Of two sites it is on the one that is lowest at a charge of +1, by 0.25 eV in PBEsol. Its other charges were started only there, and on another site its levels may differ.", "Only the nearest neighbours are listed, so longer bonds may be left out. In such a compound of Nb, HSE06's gap may be too wide as well as too narrow, and the levels' depths err with it. The edges' error also passes into the formation energies of charged states, and of those with a shallow or localised carrier.", "The remaining notes are on the crystal's structure and ground state.", "In a wide-gap oxide of Ti, V, Nb, Ta, Mo or W, the gap in r²SCAN is typically 0 to 15% below the measured edge of absorption, by our tests."], "caution": "Some of these results are doubtful; see the notes after them.", "values": {"host_band_gap_eV": 4.35, "stable_charges": [1, 0], "further_charges_may_be_stable": true, "transition_levels": [{"charges": "+1/0", "above_valence_band_eV": 3.99, "below_conduction_band_eV": 0.36, "kind": "electron localised at the defect"}], "formation_energy_with_fermi_level_at_valence_band_top_eV": {"+1": -2.94, "0": 1.05}, "formation_energy_with_fermi_level_in_mid_gap_eV": -0.77, "growth_for_these_energies": {"favours_the_defect": "most", "chemical_potentials_from_elements_at_0_K_eV": {"F": -4.49, "O": -3.27}, "in_equilibrium_with": ["elemental Zn", "solid ZnO from the Materials Project", "solid Ba₈ZnNb₆O₂₄ (structure by analogy)", "solid BaF₂ from the Materials Project"]}, "unpaired_electrons": {"+1": 0, "0": 1}, "capture_of_a_carrier": {"charge_before": 0, "captures": "hole", "zero_phonon_line_eV": 3.99, "relaxation_energy_eV": 0.86, "mean_phonon_energy_meV": 77, "huang_rhys_factor": 11.2, "classical_barrier_to_nonradiative_capture_eV": 2.83, "emission_peak_if_radiative_eV": 3.13, "emission_width_at_300_K_eV": 0.64}}, "structure": {"cell": {"a": 5.789, "c": 7.11}, "sites": [["Ba", "1a", 0, 0, 0], ["Ba", "2d", "1/3", "2/3", 0.3352], ["Zn", "1b", 0, 0, 0.5], ["Nb", "2d", "1/3", "2/3", 0.8227], ["O", "3e", 0.5, 0, 0], ["O", "6i", 0.1722, 0.8278, 0.6757]], "relaxed_in": "r²SCAN", "starting_structure": "a calculated one from the Materials Project"}, "ground_state": {"method": "r²SCAN", "program": "our DFT code", "energy_above_hull_meV_per_atom": 0, "magnetic_order": "none"}, "notes_on_the_results": {"notes": ["Aligned by the mean electrostatic potential, HSE06's valence-band top lies 0.75 eV below r²SCAN's, and its conduction-band bottom 0.31 eV above r²SCAN's, whose gap is 3.29 eV with the supercell's settings. Unless it is said below, a deep level stays put while those edges move, so its depth changes by that edge's shift.", "The formation energies and levels are from single points in our DFT code with r²SCAN, at the same k-point, on the structures that VASP relaxed: the perfect cell's and the defect's at a charge of +1, and also as the trapped electron distorts it. The elements' energies are our DFT code's too, as the chemical potentials are. The structures, the spins, the orbitals that decide which states count and the relaxation that follows a capture are VASP's. So are r²SCAN's own gap and band edges above, and the energy by which the perfect crystal traps a carrier, which therefore compares only roughly with the energies here.", "At the level (+1/0) the electron is localised on a single Nb (one with 1 F and 5 O neighbours). Its energy is taken from the orbital that it fills, in the distorted cell with that orbital empty, since r²SCAN would spread it out, and moves with the conduction-band bottom from r²SCAN to HSE06. It isn't known whether the defect can turn negative, since no starting structure put a second electron into the first one's distortion.", "At a charge of +1, it has 1 Nb at 2.18 Å, 1 Zn at 2.22 Å and 4 Ba at 2.88 to 2.92 Å, where O had 1 Nb at 1.92 Å, 1 Zn at 2.13 Å and 4 Ba at 2.88 to 2.91 Å. At a charge of 0 the defect has the localised electron. 67% of its orbital is on one Nb, with 7% on one O nearby. The Nb's 5 bonds to O, of 1.91 to 2.06 Å, lengthen by between 0.00 and 0.10 Å, and its bond to F, of 2.18 Å, lengthens by 0.02 Å.", "At a charge of 0 the defect can capture a hole from the valence-band top, which frees 3.99 eV. The atoms then move, by 1.7 amu^½ Å in mass-weighted distance, and give 0.86 eV to phonons, so the emission peaks at 3.13 eV. Of that relaxation, 0.31 eV is the correction for the cell's size, mostly for the ions' polarisation beyond it. The motion and its forces are only those within the cell. By the forces that set off that motion, the phonons' mean energy is 77 meV, and so the Huang–Rhys factor is 11. That makes the band 0.61 eV wide at half its height in the cold, and 0.64 eV at 300 K. The two states' parabolas cross 2.8 eV up, which is the classical barrier to capture without light. Any error in HSE06's gap passes into these energies. Stiff modes rule the phonons' mean energy, so the Huang–Rhys factor is a lower bound. The hole is taken from its band's edge, though by this method it first traps itself in this crystal, by 0.48 eV, which would lower the zero-phonon line by as much. In our tests in GaN, this method's emission peaks were 0.15 to 0.9 eV too low.", "At a charge of −1 the extra electrons spread widely from each of the search's usual starting structures that settled in PBEsol, whose conduction band lies too low. So four distorted starting structures were relaxed again at a k-point where that band lies 0.12 eV higher. None gave a settled structure with those electrons localised in the gap. A DX centre isn't ruled out.", "By this method an electron also traps itself in the perfect crystal, by 0.17 eV, so no more than the rest of its depth binds it to the defect.", "F₂ and O₂ are taken as no richer than at 1000 K and 1 bar, and all else is at 0 K. With the Fermi level less than 2.94 eV above the valence-band top its energy is below zero, so it would form until it had pushed the Fermi level back. The supercell's shape and volume were held, and the strain around this F reaches its images, so the formation energies may be too high or too low."]}, "run_times": {"this_property": ["Our DFT code, r²SCAN single point (15 atoms, 4×4×4 k-mesh): 7 s on 4 vCPUs (AMD EPYC).", "Our DFT code, HSE06 single point with band energies (15 atoms, 36 k-points, bands at 2 k-points): 39 s on 16 vCPUs (AMD EPYC).", "Our DFT code, r²SCAN single point with band energies (15 atoms, 100 k-points, bands at 4 k-points): 12 s on 4 vCPUs (AMD EPYC).", "Our DFT code, r²SCAN DFPT Γ-point phonons, permittivity and Born charges with their ground state (15 atoms, 4×4×4 k-mesh, further k-points of its own for the field's response): 24 s on 16 vCPUs (AMD EPYC).", "pydefect, finite-size charge corrections, 14 runs: 2 to 4 s each on 4 vCPUs, summing to 37 s.", "Our DFT code, r²SCAN single point, 3 runs (90 atoms, 1 k-point): from 61 s to 66 s (charged cell) on 4 vCPUs (Intel Xeon), summing to 3.1 min.", "Our DFT code, r²SCAN single point with band energies (15 atoms, 100 k-points, bands at 16 k-points): 11 s on 4 vCPUs (Intel Xeon).", "Its runs, timed or not, include those on the perfect crystal, and any on an element, but not those behind its hull of competing phases."]}}